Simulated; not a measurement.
{"formula": "Li2ZrF6", "space_group": "P-31m", "property": "relaxed structure and ground state", "method": {"name": "r²SCAN", "program": "dft", "in_general": "The crystal is relaxed with density functional theory in a plane-wave PAW code, using r²SCAN, a meta-GGA functional, with spin. DFT starts from a learned potential's guess (PET-MAD or PET-OMat) where that lies near the starting structure, and from the starting structure too where the guess goes far. A few collinear magnetic orders are tried wherever a moment survives, and the relaxation keeps the starting symmetry unless such an order lowers it. All this is at 0 K, for perfectly ordered crystals, without zero-point energy, spin–orbit coupling, a Hubbard U or long-range dispersion forces."}, "values": {"volume_Å3_per_atom": 10.95, "density_g_per_cm3": 3.69, "formation_energy_eV_per_atom": -3.689, "cohesive_energy_eV_per_atom": 5.26, "band_gap_eV": 7.5, "least_direct_gap_eV": 7.57, "magnetic_order": "none"}, "structure": {"cell": {"a": 4.951, "c": 4.642}, "sites": [["Li", "2c", "1/3", "2/3", 0], ["Zr", "1b", 0, 0, 0.5], ["F", "6k", 0.3304, 0, 0.2431]], "relaxed_in": "r²SCAN", "starting_structure": "a measured one from the Crystallography Open Database", "before_relaxation": {"space_group": "P-31m", "cell": {"a": 4.973, "c": 4.658}, "sites": [["Li", "2c", "1/3", "2/3", 0], ["Zr", "1b", 0, 0, 0.5], ["F", "6k", 0.3276, 0, 0.245]]}}, "measured": ["Measured at an unlisted temperature: a = 4.973 Å and c = 4.658 Å (Brunton, Acta Crystallographica B 29, 2294, 1973; COD 2106851). The relaxed volume is 1.2% smaller. In the measured cell, the relaxed fractional coordinates put every atom within 0.02 Å of its measured place."], "notes_on_the_results": {"notes": ["Relaxed Li₂ZrF₆: space group P-31m, 9 atoms in the primitive cell, 10.95 Å³ per atom, 3.69 g/cm³", "Neighbours: Li has 6 F at 2.01 Å [LiF₆ octahedron]. Zr has 6 F at 2.02 Å [ZrF₆ octahedron]. F has 2 Li at 2.01 Å and 1 Zr at 2.02 Å. The shortest Li–Li distance is 2.86 Å and Li–Zr 3.68 Å.", "Formation energy: −3.689 eV per atom, from bcc Li (space group Im-3m), ω-Zr (space group P6/mmm, lower in r²SCAN than its usual form) and F₂ molecules.", "Magnetism: no moments survive from a start with parallel spins.", "Band gap (r²SCAN): 7.50 eV, indirect, from Γ to M. The least direct gap is 7.57 eV, at a point near k = (0.44, 0, 0). Here k is in the reciprocal axes of the conventional cell."]}, "run_times": {"this_calculation": ["r²SCAN single point, 2 runs (9 atoms): 4 s (5×5×5 k-mesh, spin-polarised) and 5 s (8×8×8 k-mesh) on 4 vCPUs (AMD EPYC).", "r²SCAN relaxation (9 atoms, 5×5×5 k-mesh, 5 steps): 5 s on 4 vCPUs (AMD EPYC).", "r²SCAN single point with band energies, 3 runs (9 atoms, 5×5×5 k-mesh): from 3 s (bands at 46 k-points) to 5 s (bands at 106 k-points) on 4 vCPUs (AMD EPYC), summing to 11 s.", "Together these used 1.7 vCPU-minutes."]}}